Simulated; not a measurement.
{"formula": "TlAcF4", "space_group": "I4_1/amd", "property": "effective masses", "method": {"name": "r²SCAN without spin–orbit coupling or phonons, as the bare bands' conductivity masses, averaged over each edge's carriers at 300 K", "program": "The DFT code and BoltzTraP2 26.3.1"}, "notes": ["A carrier's mass is the harmonic mean over directions.", "The distance to the next band is the least at one k-point, among the states within 0.1 eV of the edge.", "Spin–orbit coupling on its heavy atoms can change the masses markedly.", "Coordinates of k are in the reciprocal axes of the conventional cell.", "The remaining notes are on the crystal's structure and ground state.", "Without spin–orbit coupling, the gap in r²SCAN of a halide of Tl or Pb is typically about 10% too narrow.", "With spin–orbit coupling a gap in r²SCAN is usually too narrow, so it needn't be nearer the real one than the gap without."], "caution": "Some of these results are doubtful; see the notes after them.", "structure": {"origin_choice": 2, "cell": {"a": 6.283, "c": 11.866}, "sites": [["Tl", "4a", 0, 0.75, 0.125], ["Ac", "4b", 0, 0.25, 0.375], ["F", "16f", 0.2896, 0, 0]], "relaxed_in": "r²SCAN", "starting_structure": "a calculated one from the Open Quantum Materials Database"}, "values": {"electron_mass_mₑ": 0.76, "electron_masses_by_direction_mₑ": {"in the ab plane": 0.67, "along c": 1.0}, "electron_density_of_states_mass_mₑ": 1.9, "effective_density_of_conduction_states_at_300_K_per_cm3": 6.6e+19, "conduction_bottom_at": "near k = (0.54, 0, 0)", "distance_to_the_next_conduction_band_eV": 0.59, "hole_mass_mₑ": 5.0, "hole_masses_by_direction_mₑ": {"in the ab plane": 3.6, "along c": 19}, "hole_density_of_states_mass_mₑ": 11, "effective_density_of_valence_states_at_300_K_per_cm3": 9.6e+20, "valence_top_at": "near k = (0.4, 0.4, 0)", "distance_to_the_next_valence_band_eV": 0.0}, "ground_state": {"method": "r²SCAN", "program": "dft", "energy_above_hull_meV_per_atom": 61, "magnetic_order": "none"}, "notes_on_the_results": {"on_the_method": {"known_error": "We have no test on bands as narrow as its holes', whose masses depend strongly on the functional, and whose real carriers often hop as small polarons."}}, "run_times": {"this_property": ["r²SCAN single point with band energies, 3 runs (12 atoms, 36 k-points): from 13 s (bands at 30 k-points) to 17 s (bands at 19 k-points) on 4 vCPUs (Intel Xeon), summing to 43 s.", "r²SCAN single point with band energies, 4 runs (12 atoms, 36 k-points): from 12 s (bands at 320 k-points) to 21 s (bands at 245 k-points) on 16 vCPUs, summing to 64 s.", "BoltzTraP2, band interpolation and Boltzmann transport (12 atoms, 3 bands, 441 irreducible k-points): 11 s on 4 vCPUs (Intel Xeon).", "Together these used 21 vCPU-minutes."]}}